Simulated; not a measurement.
{"formula": "CeCmV2O8", "space_group": "I-4m2", "property": "Bader charges", "method": {"name": "r²SCAN+U (U = 1 eV on Ce and 1 eV on V), with Bader's analysis of the density", "program": "our DFT code", "known_error": "In our tests on over 100 crystals, our DFT code's and VASP's mean charges of an element differed by 0.01 e in the median, and by about 0.3 e at most, in perchlorates, where our DFT code's match a calculation with all the electrons."}, "notes": ["A Bader charge is not an oxidation state: in a salt it's usually smaller, and in an alloy it also counts how the atoms share the space.", "Our own script averages the atoms' charges, and gives any maximum of the density on a bond between two like atoms of a non-metal or metalloid to those atoms.", "The values leave out spin–orbit coupling.", "The remaining notes are on the crystal's structure and ground state.", "Nearly all the compounds of Cm from which the hull is built are copies of like elements' compounds, so a missing competing phase is likelier than usual.", "In our tests on UO₂, CeO₂ and CeF₃, the gap in r²SCAN+U was about 1 to 3 eV too narrow (against the measured gaps in Chen and Kaltsoyannis, J. Phys. Chem. C 126, 11426, 2022; Lukens et al., Chemical Science, 2023; and Itoh et al., Journal of Luminescence, 2009).", "r²SCAN+U can choose the wrong magnetic order, or give one to a crystal that really has none."], "caution": "The crystal's structure or ground state is in some doubt; see the notes after the results.", "structure": {"cell": {"a": 7.346, "c": 6.464}, "sites": [["Ce", "2a", 0, 0, 0], ["Cm", "2c", 0, 0.5, 0.25], ["V", "2b", 0, 0, 0.5], ["V", "2d", 0, 0.5, 0.75], ["O", "8i", 0.1809, 0, 0.6673], ["O", "8i", 0.3214, 0, 0.0801]], "relaxed_in": "r²SCAN+U (U = 1 eV on Ce and 1 eV on V)", "starting_structure": "a guess, made by putting other elements into another crystal's structure, with its cell estimated from like compounds, by learned potentials and a fit to DFT's volumes"}, "values": {"mean_charges_e": {"Ce": 2.25, "Cm": 2.24, "V": 2.28, "O": -1.13}, "mean_basin_volumes_Å3": {"Ce": 16.9, "Cm": 16.6, "V": 7.5, "O": 15.7}}, "ground_state": {"method": "r²SCAN+U", "program": "our DFT code", "energy_above_hull_meV_per_atom": 2, "magnetic_order": "ferromagnetic", "kind_of_order_is_decided_in_this_method": false}, "notes_on_the_results": {"notes": ["The remaining notes are on the crystal's structure and ground state.", "The magnetic order is undecided, since the lowest states are too close to rank with confidence.", "The gap depends on the order: in r²SCAN+U and on the same k-points, another state, with opposed spins and no net moment, has a gap that is 0.09 eV wider."]}, "run_times": {"this_property": ["Our DFT code, r²SCAN+U single point with Bader charges (12 atoms, 256 k-points, spin-polarised): 3.0 min on 4 vCPUs (Intel Xeon)."]}}